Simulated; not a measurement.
{"formula": "Sr2Pt3AgAs4", "space_group": "P-4m2", "property": "Bader charges", "method": {"name": "r²SCAN, with Bader's analysis of the density", "program": "our DFT code", "known_error": "In our tests on over 100 crystals, our DFT code's and VASP's mean charges of an element differed by 0.01 e in the median, and by about 0.3 e at most, in perchlorates, where our DFT code's match a calculation with all the electrons."}, "notes": ["Sites are numbered by element in the order of the structure's list, and are given only where an element's atoms differ by 0.05 e or more.", "A Bader charge is not an oxidation state: in a salt it's usually smaller, and in an alloy it also counts how the atoms share the space.", "Our own script averages the atoms' charges, and gives any maximum of the density on a bond between two like atoms of a non-metal or metalloid to those atoms.", "Electrons between the atoms, as in an electride, count as an atom's unless the density has a maximum there.", "The values leave out spin–orbit coupling."], "structure": {"cell": {"a": 4.477, "c": 10.197}, "sites": [["Sr", "2g", 0, 0.5, 0.2518], ["Pt", "1a", 0, 0, 0], ["Pt", "2g", 0, 0.5, 0.6146], ["Ag", "1b", 0.5, 0.5, 0], ["As", "1c", 0.5, 0.5, 0.5], ["As", "1d", 0, 0, 0.5], ["As", "2g", 0, 0.5, 0.8589]], "relaxed_in": "r²SCAN", "starting_structure": "a calculated one from the Alexandria database"}, "values": {"mean_charges_e": {"Sr": 1.45, "Pt": -0.75, "Ag": 0.02, "As": -0.17}, "charges_of_unlike_sites_e": {"Pt1": -0.69, "Pt2": -0.78, "As1": 0.02, "As2": 0.01, "As3": -0.36}, "mean_basin_volumes_Å3": {"Sr": 18.1, "Pt": 23.3, "Ag": 19.0, "As": 19.8}}, "ground_state": {"method": "r²SCAN", "program": "our DFT code", "energy_above_hull_meV_per_atom": 89, "magnetic_order": "none"}, "run_times": {"this_property": ["Our DFT code, r²SCAN single point with Bader charges (10 atoms, 432 k-points): 41 s on 4 vCPUs (AMD EPYC)."]}}